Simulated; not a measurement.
{"formula": "Tm2ZnS4", "space_group": "Pnma", "property": "electric field gradients and quadrupole couplings", "method": {"name": "r²SCAN", "program": "our DFT code", "known_error": "In our tests on 74 crystals, 83 quadrupole couplings of various elements lay typically 10% from the measured ones, and within 25% four times in five, though small ones can be far off."}, "notes": ["The gradients are for atoms at rest. Vzz is the tensor's principal value of largest size. A coupling is the size of eQVzz/h, for the isotope's tabulated quadrupole moment Q (Stone, IAEA, INDC(NDS)-0833, 2021). A site's number counts its element's sites in the structure's order.", "Any hyperfine field from the 4f moments of Tm is left out.", "The remaining notes are on the crystal's structure and ground state.", "Tm is calculated as trivalent, with its 4f electrons held in the core, so their moment and levels are left out. Its PAW file is pslibrary's, regenerated with an added f projector that was set by agreement with VASP.", "Tm's empty 4f level may really lie below the conduction band, and narrow the gap.", "The gap in r²SCAN is usually too narrow, unless a real 4f level lies inside it."], "caution": "Some of these results are doubtful; see the notes after them.", "values": {"sites": {"Tm1": {"Vzz_1e21_V_per_m2": null}, "Tm2": {"Vzz_1e21_V_per_m2": null}, "Zn": {"Vzz_1e21_V_per_m2": -1.48, "asymmetry": 0.78, "Vzz_axis": "towards a neighbouring S", "isotope": "67Zn", "quadrupole_coupling_size_MHz": 4.35, "highest_NQR_line_MHz": 1.19}, "S1": {"Vzz_1e21_V_per_m2": 4.17, "asymmetry": 0.5, "isotope": "33S", "quadrupole_coupling_size_MHz": 7.0, "highest_NQR_line_MHz": 3.64}, "S2": {"Vzz_1e21_V_per_m2": 5.5, "asymmetry": 0.28, "isotope": "33S", "quadrupole_coupling_size_MHz": 9.23, "highest_NQR_line_MHz": 4.67}, "S3": {"Vzz_1e21_V_per_m2": 4.32, "asymmetry": 0.36, "isotope": "33S", "quadrupole_coupling_size_MHz": 7.25, "highest_NQR_line_MHz": 3.7}}}, "structure": {"cell": {"a": 13.311, "b": 7.748, "c": 6.253}, "sites": [["Tm", "4a", 0, 0, 0], ["Tm", "4c", 0.2345, 0.25, 0.4962], ["Zn", "4c", 0.4084, 0.25, 0.912], ["S", "4c", 0.0707, 0.25, 0.7442], ["S", "4c", 0.4099, 0.25, 0.2761], ["S", "8d", 0.1681, 0.5121, 0.2436]], "relaxed_in": "r²SCAN", "starting_structure": "a measured one from the Crystallography Open Database"}, "ground_state": {"method": "r²SCAN", "program": "our DFT code", "energy_above_hull_meV_per_atom": 10, "magnetic_order_without_4f_moments": "none"}, "notes_on_the_results": {"notes": ["In 10²¹ V/m², Vzz comes out as +3.23 (asymmetry 0.78) at Tm1 and +3.94 (asymmetry 0.49) at Tm2. That isn't given as a value, since the 4f electrons are frozen as a round shell, which leaves out their own gradient.", "The remaining notes are on the crystal's structure and ground state.", "Learned potentials relaxed some other structures of this formula and put them higher, and DFT didn't calculate them, so one may still be lower."]}, "run_times": {"this_property": ["Our DFT code, r²SCAN single point with electric field gradients (28 atoms, 72 k-points): 15 s on 16 vCPUs (AMD EPYC)."]}}